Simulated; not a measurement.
{"formula": "K3Bi5Cu2S10", "space_group": "Pnnm", "property": "spin–orbit splittings at the band edges", "method": {"name": "r²SCAN with spin–orbit coupling", "program": "dft", "known_error": "In our tests on 11 semiconductors with no atom heavier than tellurium, r²SCAN's split-off energies were typically 5% under the measured ones (in Carrier and Wei, arXiv:cond-mat/0403409), while its gaps are usually too narrow, and its spin splittings have had only one test against measurement (Sakano et al., arXiv:1205.3005)."}, "notes": ["The bands, and so the gap, were made self-consistent with spin–orbit coupling, with no atom moved.", "The crystal has an inversion, which with time reversal keeps every level twofold, so no band's spins are split.", "The remaining notes are on the crystal's structure and ground state.", "The ground state's band edges weren't searched for again with spin–orbit coupling, so its gap with that may be too wide. The ground state's two gaps alone don't show whether spin–orbit coupling has inverted the bands.", "r²SCAN+rVV10 puts Cu's and Ag's filled d levels too high, so such a compound's gap is typically 0.6 to 1.1 eV too narrow, and can close.", "With spin–orbit coupling a gap in r²SCAN+rVV10 is usually too narrow, unless the bands are inverted, so it needn't be nearer the real one than the gap without."], "caution": "Some of these results are doubtful; see the notes after them.", "structure": {"cell": {"a": 14.16, "b": 17.632, "c": 4.017}, "sites": [["K", "2a", 0, 0, 0], ["K", "4g", 0.4745, 0.2472, 0], ["Bi", "2c", 0, 0.5, 0], ["Bi", "4g", 0.2704, 0.6043, 0], ["Bi", "4g", 0.2794, 0.9029, 0], ["Cu", "4g", 0.2159, 0.2534, 0], ["S", "4g", 0.0935, 0.3589, 0], ["S", "4g", 0.1145, 0.1493, 0], ["S", "4g", 0.1994, 0.7652, 0], ["S", "4g", 0.34, 0.4622, 0], ["S", "4g", 0.3762, 0.0552, 0]], "relaxed_in": "r²SCAN+rVV10", "starting_structure": "a measured one from the Crystallography Open Database"}, "values": {"r²SCAN_gap_without_the_coupling_eV": 0.85, "r²SCAN_gap_with_the_coupling_eV": 0.4, "valence_top_at": "Γ", "conduction_bottom_at": "Γ", "valence_spin_splitting_meV": 0, "valence_spin_splitting_coefficient_α_eV_Å": 0, "conduction_spin_splitting_meV": 0, "conduction_spin_splitting_coefficient_α_eV_Å": 0}, "ground_state": {"method": "r²SCAN+rVV10", "program": "dft", "energy_above_hull_meV_per_atom": 4, "magnetic_order": "none"}, "notes_on_the_results": {"notes": ["In so narrow a gap the coupling may have inverted the bands, which this calculation doesn't check.", "Without the coupling, neither edge is a threefold level that lies clear of the other bands, so no split-off energy is given."]}, "run_times": {"this_property": ["r²SCAN single point (40 atoms, 10 k-points): 16 s on 4 vCPUs (AMD EPYC).", "r²SCAN single point (40 atoms, 60 k-points): 19 s on 16 vCPUs (AMD EPYC).", "r²SCAN single point with band energies, 2 runs (40 atoms, 28 k-points): 14 s (bands at 4 k-points) and 34 s (bands at 48 k-points) on 16 vCPUs (AMD EPYC).", "r²SCAN+SOC single point with band energies (40 atoms, 20 k-points, with a search for the band edges over many further k-points): 57 s on 16 vCPUs (AMD EPYC).", "Together these used 34 vCPU-minutes."]}}